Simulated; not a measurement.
{"formula": "GaSb", "space_group": "P6_3mc", "property": "surface energy and band edges", "of": {"face": "(1 1 -2 0)", "termination": "GaSb, with GaSb at 2.15 Å beneath it as cut"}, "method": {"name": "r²SCAN+rVV10 on a slab, with HSE06 for the band edges that are marked so", "program": "dft", "known_error": "In our tests on ten faces, ionisation energies were on average 0.4 eV off in HSE06 and 0.8 in r²SCAN, and up to 1.1 and 1.7 too low (MgO), and seven faces' affinities 0.3 and 0.4 eV off on average, and up to 0.9 and 1.2; the surface energy is untested."}, "notes": ["The cut breaks 7.6 Ga–Sb (2.64 Å) bonds per nm², for the two new faces together.", "The slab is bare and stoichiometric. A learned potential (PET-OMat) chose its cut and starting positions, from which r²SCAN+rVV10 relaxed it, with its middle held. A reconstruction may have been missed.", "The remaining notes are on the crystal's structure and ground state.", "The ground state's two gaps alone don't show whether spin–orbit coupling has inverted the bands.", "With spin–orbit coupling a gap in r²SCAN+rVV10 is usually too narrow, unless the bands are inverted, so it needn't be nearer the real one than the gap without."], "caution": "Some of these results are doubtful; see the notes after them.", "values": {"surface_energy_J_per_m2": 0.61, "ionisation_energy_eV": 4.47, "electron_affinity_eV": 4.05, "ionisation_energy_hse06_eV": 4.6, "electron_affinity_hse06_eV": 3.86, "gap_at_face_eV": 0.42, "tensile_surface_stress_averaged_over_directions_N_per_m": 0.3, "outer_atoms_move_out_from_slab_middle_A": {"Ga": -0.51, "Sb": 0.23}}, "measured": ["Measured on GaSb (F-43m): electron affinity 4.06 eV (approximate value).", "Measured on GaSb (zinc blende, F-43m): electron affinity 4.06 eV.", "Measured on GaSb (F-43m): ionisation energy 4.8 eV (photoemission threshold).", "Measured on GaSb (F-43m): ionisation energy 4.76 eV.", "Measured on GaSb (F-43m): ionisation energy 4.91 eV."], "structure": {"cell": {"a": 4.301, "c": 7.094}, "sites": [["Ga", "2b", "1/3", "2/3", 0], ["Sb", "2b", "1/3", "2/3", 0.3737]], "relaxed_in": "r²SCAN+rVV10", "starting_structure": "a calculated one from the Materials Project", "slab": {"atoms": 40, "thickness_A": 21.5, "surface_cell": {"a": 7.09, "b": 7.45, "gamma": 90.0}}}, "ground_state": {"method": "r²SCAN+rVV10", "program": "dft", "energy_above_hull_meV_per_atom": 12, "magnetic_order": "none"}, "notes_on_the_results": {"notes": ["The values leave out spin–orbit coupling, which takes the crystal's gap from 0.42 to 0.19 eV, and can move both band edges. If it inverts the bands, the real face may have states that cross the gap.", "The remaining notes are on the crystal's structure and ground state.", "The crystal lies 12 meV per atom above another structure of this formula, one from the Materials Project in space group F-43m.", "In r²SCAN+rVV10, a gap as narrow as this crystal's is often half the real one, or less."]}, "run_times": {"this_property": ["The learned potential PET-OMat, first guess at the structure, which DFT may not use (4 atoms): 12 s on 4 vCPUs (AMD EPYC).", "The learned potential PET-OMat, screening and relaxations of candidate slabs, 3 runs (at most 128 atoms): from 29 s (1 face) to 1.7 min (12 faces) on 16 vCPUs, summing to 3.0 min.", "r²SCAN+rVV10 relaxation in a fixed cell, 6 runs (cell with vacuum, 4 steps): from 9 s (16 atoms, 24 k-points) to 75 s (48 atoms, 8 k-points) on 16 vCPUs, summing to 3.2 min.", "r²SCAN+rVV10 single point, 6 runs: from 12 s (4 atoms, 256 k-points) to 42 s (28 atoms, 9 k-points, cell with vacuum) on 4 vCPUs (Intel Xeon), summing to 2.5 min.", "r²SCAN+rVV10 single point, 6 runs (cell with vacuum): from 9 s (32 atoms, 6 k-points) to 59 s (48 atoms, 12 k-points) on 16 vCPUs, summing to 3.2 min.", "r²SCAN+rVV10 single point with band energies, 3 runs (cell with vacuum): from 23 s (24 atoms, 28 k-points, bands at 26 k-points) to 88 s (40 atoms, 16 k-points, bands at 16 k-points) on 16 vCPUs, summing to 2.7 min.", "r²SCAN+rVV10 single point with band energies (4 atoms, 196 k-points, bands at 1 k-point): 6 s on 4 vCPUs (Intel Xeon).", "HSE06 single point with band energies (4 atoms, 196 k-points, bands at 3 k-points): 17 s on 16 vCPUs (AMD EPYC).", "HSE06 single point, 3 runs (cell with vacuum): from 44 s (16 atoms, 12 k-points) to 3.1 min (32 atoms, 6 k-points) on 16 vCPUs (Intel Xeon), summing to 6.0 min.", "Together these used 5.1 vCPU-hours.", "These runs were for 3 cuts of its faces together."]}}